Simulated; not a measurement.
{"formula": "K2CeBr2Cl4", "space_group": "C2/m", "property": "orbital make-up of the electronic states", "method": {"name": "r²SCAN+rVV10, with Löwdin's projections of the states", "program": "our DFT code", "known_error": "In our tests on 61 crystals, our DFT code and VASP agreed within 0.05 eV on a centre and 1 point on a share nine times in ten, but another choice of orbitals often changes a share by 10 to 60% of itself, and typically moves a centre by 0.1 eV, or by 0.3 for an early metal's d and 0.7 for a metal's p."}, "notes": ["Our DFT code projects the states on free atoms' orbitals, made orthogonal by Löwdin's method, and our own script averages over energy, so counts and shares are approximate.", "A shell's centre is the mean energy of the middle 80% of its filled states, over all its element's atoms, and its marks are the means around their 10% and 90% points. Its count includes its share of the bonds, so a formally empty shell has one too.", "Energies are from the valence-band top, and states are counted down to −12 eV, or −17 for K 3p, Ce 5d, Br 4p and Cl 3p. A shell may have gaps between its marks, so its centre is a mean and needn't be a level. Weight in a distant band can pull a mark far out, and the centre too.", "The shares of the highest filled and the lowest empty state are means over any states that are degenerate with them. Those within 0.3 eV can differ, since a flatter band nearby can outweigh that state.", "The rest of the states lies in shells that aren't named, such as most elements' outer s, or in no orbital, as between the atoms. Most metals' empty p shells aren't projected on, so their neighbours' counts and shares take in part of that weight.", "The d shell of Ce is wide enough to take in part of the neighbours' states, so its weight in the filled states can be too high.", "These states are calculated without spin–orbit coupling, which would split Br 4p and Ce 4f.", "The remaining notes are on the crystal's structure and ground state.", "The gap of a halide in r²SCAN+rVV10 is typically 25 to 35% too narrow, by our tests."], "structure": {"cell": {"a": 12.999, "b": 7.191, "c": 7.45, "beta": 126.02}, "sites": [["K", "4i", 0.241, 0, 0.7733], ["Ce", "2a", 0, 0, 0], ["Br", "4i", 0.2566, 0, 0.3504], ["Cl", "8j", 0.0485, 0.2519, 0.8051]], "relaxed_in": "r²SCAN+rVV10", "starting_structure": "a calculated one, made by putting other elements into a structure from the Materials Project or the Crystallography Open Database and relaxing it with the learned potential PET-OMat"}, "values": {"filled_shells": {"K 3p": {"electrons_per_atom": 6.0, "centre_eV": -11.5, "lower_mark_eV": -11.5, "upper_mark_eV": -11.5}, "Ce 5d": {"electrons_per_atom": 2.1, "centre_eV": null, "lower_mark_eV": null, "upper_mark_eV": -1.0}, "Ce 4f": {"electrons_per_atom": 1.0, "centre_eV": -0.6, "lower_mark_eV": -1.3, "upper_mark_eV": -0.1}, "Br 4p": {"electrons_per_atom": 5.4, "centre_eV": -0.61, "lower_mark_eV": -1.8, "upper_mark_eV": -0.1}, "Cl 3p": {"electrons_per_atom": 5.5, "centre_eV": -1.27, "lower_mark_eV": -2.2, "upper_mark_eV": -0.4}}, "shares_within_0.3_eV_of_the_valence_band_top_percent": {"Br 4p": 67, "Cl 3p": 26, "Ce 4f": 5, "Ce 5d": 1, "the rest": 1}, "shares_within_0.3_eV_of_the_conduction_band_bottom_percent": {"Ce 4f": 97, "Cl 3p": 2, "Br 4p": 1}, "shares_of_the_highest_filled_state_percent": {"Br 4p": 68, "Cl 3p": 28, "Ce 4f": 3, "the rest": 1}, "shares_of_the_lowest_empty_state_percent": {"Ce 4f": 100}}, "ground_state": {"method": "r²SCAN+rVV10", "program": "our DFT code", "energy_above_hull_meV_per_atom": 31, "magnetic_order": "none"}, "notes_on_the_results": {"notes": ["Part of Ce 5d lies far down, among the s bands, which pull its lower mark down to −13.4 eV, and can pull its centre too, which comes out at −3.32 eV, so neither is given as a value.", "The highest energy at which K 3p holds most of the states is −11.44 eV, and the next band begins 8.95 eV above that."]}, "run_times": {"this_property": ["Our DFT code, r²SCAN+rVV10 single point with density of states (9 atoms, 5×5×5 k-mesh, 11×11×11 k-mesh for the density of states): 61 s on 16 vCPUs (Intel Xeon)."]}}